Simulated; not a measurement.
{"formula": "WMoSe4", "space_group": "P-6m2", "property": "refractive index and optical absorption", "method": {"name": "r²SCAN+rVV10 by independent particles, moved to HSE06's gap, without excitons, local fields, phonons or spin–orbit coupling", "program": "dft", "known_error": "In our tests on 54 crystals with direct gaps over 1.2 eV, it missed the refractive index measured below the gap by 3% on average, while Abbe numbers were about a quarter too high, and absorption near the edge was often only half the measured."}, "notes": ["Local fields would lower the index and the absorption most for light polarised perpendicular to its layers. In our tests on four layered semiconductors, that index less the one within the layers was 0.2 to 0.6 too high, so a large birefringence may be half the real one, and a small one many times too small or of the wrong sign. If p, d or f levels of W form a band edge, spin–orbit coupling mixes them, which can brighten a weak or forbidden transition, though not one that parity forbids, and can shrink the spread between polarisations.", "The onsets share the error of HSE06's gap. In our tests on 150 semiconductors to which it gave 1 to 4 eV, HSE06 missed the measured gap by 0.3 eV on average, and was up to about 1 eV too narrow in ionic ones."], "caution": "Some of these results are doubtful; see the notes after them.", "values": {"refractive_index_at_long_wavelengths": 3.53, "electronic_permittivity": 12.4, "refractive_index_at_589_nm": 4.26, "refractive_index_at_589_nm_by_polarisation": {"across c": 4.67, "along c": 3.33}, "birefringence_at_long_wavelengths": 0.716, "birefringence_at_589_nm": 1.337, "abbe_number": null, "onset_of_direct_absorption_at_1_per_μm_eV": 1.87, "onset_above_band_gap_eV": 0.45, "onset_of_direct_absorption_at_10_per_μm_eV": 1.99, "direct_absorption_at_589_nm_per_μm": 13, "efficiency_of_an_ideal_solar_cell_0.5_μm_thick_by_direct_absorption_percent": 18.4}, "structure": {"cell": {"a": 3.305, "c": 13.125}, "sites": [["W", "1a", 0, 0, 0], ["Mo", "1d", "1/3", "2/3", 0.5], ["Se", "2h", "1/3", "2/3", 0.1267], ["Se", "2i", "2/3", "1/3", 0.3737]], "relaxed_in": "r²SCAN+rVV10", "starting_structure": "a calculated one from the Open Quantum Materials Database"}, "ground_state": {"method": "r²SCAN+rVV10", "program": "dft", "energy_above_hull_meV_per_atom": 3, "magnetic_order": "none"}, "notes_on_the_results": {"notes": ["Every transition is moved up by 0.32 eV, which makes the least direct gap 1.64 eV, as in HSE06. The band gap in HSE06 is 1.42 eV, and without phonons nothing is absorbed between the two.", "The transition across r²SCAN+rVV10's least direct gap, at H, is forbidden or nearly so: its Kane energy 2|p|²/m is under 0.01 eV. The first transition at that point whose mean Kane energy is 1 eV or more lies 0.26 eV higher.", "Some polarisation reaches 1 per μm at 1.87 eV, and at 2.54 eV all of them do, a spread of 0.68 eV. By axis, it is first reached at 1.87 eV across c and 2.54 eV along c.", "Up to 9 eV, the mean ε₂, smoothed, has peaks of 18 at 3.3 eV and 15 at 5.3 eV.", "Light of 589 nm lies above the direct gap, so the index there is the real part of a complex one, which we haven't tested and which can change fast with the wavelength. The mean index rises by 0.0041 from 656 to 486 nm, for an Abbe number of 786.7, which doesn't count, since the crystal absorbs at or near those wavelengths.", "Sunlight (AM1.5G) offers 32.1 mA/cm² above the band gap of 1.42 eV, of which a film 500 nm thick on a mirror, with no reflection at its front, absorbs 18.1 by direct transitions. With only the radiative loss of a perfect absorber with that gap, a film's efficiency would be 18.4%.", "Spin–orbit coupling, which is left out, narrows the least direct gap by 0.34 eV, and may move the onsets by as much. A solar cell's efficiency could be far from this one.", "The remaining notes are on the crystal's structure and ground state.", "The crystal's relaxation began in space group Amm2 with 6 atoms in the primitive cell, and ended within 0.03 Å of the higher symmetry of space group P-6m2.", "At its size, the gap in r²SCAN+rVV10 is typically 20 to 40% too narrow, by our tests, and can be under half the real one."]}, "run_times": {"this_property": ["HSE06 single point with band energies (6 atoms, 128 k-points, bands at 4 k-points): 35 s on 16 vCPUs (AMD EPYC).", "r²SCAN+rVV10 single point with independent-particle optics, 2 runs (6 atoms, 168 k-points): 20 s (1 k-point for the optics, 20 empty bands) and 4.2 min (35 empty bands) on 4 vCPUs (AMD EPYC).", "Together these used 28 vCPU-minutes."]}}